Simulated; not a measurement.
{"formula": "C3H5N5", "space_group": "P2_1/c", "property": "effective masses", "method": {"name": "r²SCAN+rVV10 without spin–orbit coupling or phonons, as the bare bands' conductivity masses, averaged over each edge's carriers at 300 K", "program": "The DFT code and BoltzTraP2 26.3.1"}, "notes": ["A carrier's mass is the harmonic mean over directions.", "The distance to the next band is the least at one k-point, among the states within 0.1 eV of the edge.", "The remaining notes are on the crystal's structure and ground state.", "In a crystal of molecules, the gap in r²SCAN+rVV10 was typically 35 to 45% narrower than by G₀W₀ in our tests."], "caution": "The crystal's structure or ground state is in some doubt; see the notes after the results.", "values": {"electron_mass_mₑ": 9.8, "electron_masses_by_direction_mₑ": {"at 17° from c": 6.0, "at 17° from the normal to the bc plane": 14, "along b": 16}, "electron_density_of_states_mass_mₑ": 10, "effective_density_of_conduction_states_at_300_K_per_cm3": 8.2e+20, "conduction_bottom_at": "Γ", "distance_to_the_next_conduction_band_eV": 0.0, "hole_mass_mₑ": 11, "hole_masses_by_direction_mₑ": {"at 16° from a": 5.5, "at 16° from the normal to the ab plane": 18, "along b": 27}, "hole_density_of_states_mass_mₑ": 13, "effective_density_of_valence_states_at_300_K_per_cm3": 1.2e+21, "valence_top_at": "Γ", "distance_to_the_next_valence_band_eV": 0.0}, "structure": {"cell": {"a": 7.07, "b": 6.71, "c": 10.103, "beta": 111.02}, "sites": [["C", "4e", 0.1444, 0.1107, 0.337], ["C", "4e", 0.2457, 0.1992, 0.9206], ["C", "4e", 0.3333, 0.0384, 0.5731], ["H", "4e", -0.018, 0.1284, 0.2826], ["H", "4e", 0.1328, 0.1048, 0.9401], ["H", "4e", 0.2134, 0.0602, 0.2619], ["H", "4e", 0.3243, 0.1135, 0.8644], ["H", "4e", 0.4548, 0.1849, 0.1432], ["N", "4e", 0.1542, 0.7223, 0.9714], ["N", "4e", 0.1915, 0.5299, 0.9543], ["N", "4e", 0.2662, 0.7345, 0.6004], ["N", "4e", 0.3819, 0.6061, 0.1691], ["N", "4e", 0.3919, 0.2245, 0.5566]], "relaxed_in": "r²SCAN+rVV10", "starting_structure": "a measured one from the Crystallography Open Database"}, "ground_state": {"method": "r²SCAN+rVV10", "program": "dft", "energy_above_hull_meV_per_atom": 299, "magnetic_order": "none"}, "notes_on_the_results": {"notes": ["The remaining notes are on the crystal's structure and ground state.", "Its volume ends 8% smaller than in the measured structure from which it began. The calculation leaves out thermal and zero-point expansion.", "Another structure of this formula, a measured one (COD 2214190) in space group P2_1/c too, made of separate C₃H₅N₅ molecules whose atoms are bonded differently, lies 251 meV per atom below the crystal."], "on_the_method": {"known_error": "We have no test on crystals of molecules or on bands as narrow as its electrons' and holes', whose masses depend strongly on the functional, and whose real carriers often hop as small polarons."}}, "run_times": {"this_property": ["r²SCAN+rVV10 single point with band energies, 6 runs (52 atoms, 24 k-points): from 7 s (bands at 2 k-points) to 76 s (bands at 320 k-points) on 16 vCPUs, summing to 3.3 min.", "BoltzTraP2, band interpolation and Boltzmann transport (52 atoms, 8 bands, 430 irreducible k-points): 9 s on 4 vCPUs (Intel Xeon).", "Together these used 53 vCPU-minutes."]}}